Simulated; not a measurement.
{"formula": "Sc8PtCu2", "space_group": "C2/m", "property": "relaxed structure and formation energy", "method": {"name": "r²SCAN", "program": "dft", "known_error": "On alloys and other crystals with few anions or none in our tests, it missed measured formation enthalpies by 0.05 eV per atom and volumes by 1.5% on average. Its competing phases and elements may have used any of our builds. Put on one zero, their energies agreed within 0.13 meV per atom in nine of ten, but about one magnetic run in fifty ended in another state."}, "notes": ["A learned potential took the relaxation's first steps, and DFT finished it. No distortion of lower symmetry was looked for, except any that an order of spins or orbitals brings, so the crystal may be unstable against one.", "The values with spin–orbit coupling rest on a further run, with no atom moved and the spins started along c. All the others leave it out.", "The hull is built from a list of measured and predicted phases of these elements, in the same method. Most of those were relaxed by a learned potential and then loosely by DFT, which in a few left the potential's cell as it was.", "In our tests the cohesive energies of 22 transition metals missed by 0.4 eV per atom on average, and a compound carries its elements' errors in proportion.", "The states at the Fermi level are averaged over about 0.1 eV.", "A label such as Sc1 counts that element's sites, in the structure's order.", "The formation energy is relative to hcp Sc (ferromagnetic in r²SCAN, unlike the real metal; the moments lower that metal by about 40 meV per Sc atom), fcc Pt and fcc Cu.", "Our list of phases has no other structure of this formula, so none was compared.", "r²SCAN can give a metal moments that are too large, or that the real one lacks, and can choose the wrong order."], "caution": "Some of these results are doubtful; see the notes after them.", "structure": {"cell": {"a": 15.925, "b": 4.735, "c": 6.305, "beta": 108.71}, "sites": [["Sc", "4i", 0.0932, 0, 0.4512], ["Sc", "4i", 0.1705, 0, 0.9766], ["Sc", "4i", 0.3036, 0, 0.6864], ["Sc", "4i", 0.4694, 0, 0.2177], ["Pt", "2a", 0, 0, 0], ["Cu", "4i", 0.3186, 0, 0.2934]], "relaxed_in": "r²SCAN", "before_relaxation": {"source": "a guess, made by putting other elements into a known structure and scaling its cell", "space_group": "C2/m", "cell": {"a": 16.004, "b": 4.772, "c": 6.319, "beta": 108.49}, "sites": [["Sc", "4i", 0.0931, 0, 0.4439], ["Sc", "4i", 0.1662, 0, 0.9717], ["Sc", "4i", 0.3024, 0, 0.6893], ["Sc", "4i", 0.4705, 0, 0.2115], ["Pt", "2a", 0, 0, 0], ["Cu", "4i", 0.3175, 0, 0.2898]]}}, "values": {"formation_energy_eV_per_atom": -0.382, "energy_above_hull_meV_per_atom": 16, "cohesive_energy_eV_per_atom": 4.54, "band_gap_eV": 0.0, "states_at_fermi_level_per_eV_per_atom": 0.5, "unenhanced_sommerfeld_coefficient_mJ_per_K2_per_mol_of_atoms": 1.19, "density_g_per_cm3": 5.03, "volume_Å3_per_atom": 20.47, "magnetic_order": "antiferromagnetic", "kind_of_order_is_decided_in_this_method": false, "net_moment_μB_per_formula_unit": 0.0, "formation_energy_with_spin_orbit_eV_per_atom": -0.381, "band_gap_with_spin_orbit_eV": 0.0, "states_at_fermi_level_with_spin_orbit_per_eV_per_atom": 0.51, "dimensions_of_bonding": 3, "is_polar": false, "nearest_neighbours_Å": {"Sc–Cu": 2.55, "Sc–Pt": 2.75}, "neighbours": {"Sc1": "1 Pt at 2.75 Å, 2 Cu at 2.95 Å and 10 Sc at 3.13 to 3.58 Å", "Sc2": "3 Cu (1 at 2.55 and 2 at 2.95 Å), 1 Pt at 2.77 Å and 9 Sc at 3.12 to 3.58 Å", "Sc3": "3 Cu (1 at 2.56 and 2 at 3.09 Å) and 10 Sc at 3.12 to 3.54 Å", "Sc4": "1 Cu at 2.59 Å, 2 Pt at 2.86 Å and 10 Sc at 3.13 to 3.54 Å", "Pt": "8 Sc (2 at 2.75, 2 at 2.77 and 4 at 2.86 Å) [cube]", "Cu": "9 Sc (3 at 2.55 to 2.59 and 6 at 2.95 to 3.09 Å)"}, "lowest_mixture_of_other_formulas": [{"formula": "Sc2Cu", "space_group": "Pnma", "share_of_atoms": 0.545, "formation_energy_eV_per_atom": -0.205, "structure_is_by_analogy": true}, {"formula": "Sc2Pt", "space_group": "Pnma", "share_of_atoms": 0.273, "formation_energy_eV_per_atom": -1.047, "structure_is_from": "the Materials Project"}, {"formula": "Sc", "share_of_atoms": 0.182}], "energy_above_that_mixture_meV_per_atom": 16}, "notes_on_the_results": {"notes": ["The magnetic order is undecided, since the lowest states are too close to rank with confidence."]}, "run_times": {"relaxation_and_ground_state": ["The learned potential PET-MAD, first guess at the structure, which DFT may not use (11 atoms): 10 s on 4 vCPUs (Intel Xeon).", "r²SCAN single point, 2 runs (11 atoms): 8 s (144 k-points, light settings) and 18 s (48 k-points, spin-polarised) on 4 vCPUs (AMD EPYC).", "r²SCAN single point, 17 runs (spin-polarised): from 12 s (11 atoms, 144 k-points, light settings) to 95 s (22 atoms, 96 k-points, light settings) on 16 vCPUs, summing to 13 min.", "r²SCAN relaxation, 2 runs (spin-polarised): 38 s (11 atoms, 200 k-points, 5 steps) and 79 s (22 atoms, 216 k-points, 4 steps) on 16 vCPUs (AMD EPYC).", "r²SCAN single point with band energies (22 atoms, 216 k-points, bands at 154 k-points, spin-polarised): 95 s on 16 vCPUs (AMD EPYC).", "r²SCAN single point with density of states (22 atoms, 50 k-points, 400-point k-mesh for the density of states, spin-polarised): 52 s on 16 vCPUs (AMD EPYC).", "r²SCAN+SOC single point with density of states (22 atoms, 50 k-points, 400-point k-mesh for the density of states): 4.3 min on 16 vCPUs (AMD EPYC).", "Together these used 5.8 vCPU-hours."]}}